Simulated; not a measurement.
{"formula": "Zr6SbN", "space_group": "R-3", "property": "optical response and colour of a metal", "method": {"name": "r²SCAN", "program": "dft", "known_error": "In our tests on 21 metals, its reflectance near 633 nm missed the measured one by 4 percentage points in the median, but by 19 to 28 in copper, TiN and AuAl₂, and in an earlier test by 38 in VN."}, "notes": ["The spectrum is that of independent particles, without local fields or spin–orbit coupling. The free electrons' damping isn't calculated, but taken as 0.1 eV. The transitions between bands are smeared by 0.1 eV, and their lifetimes, which would smooth peaks and dips, are left out.", "A reflectance is a flat surface's at normal incidence, and the colour is that of its mirror reflection in daylight. They and ε are means over polarisations. The film is free-standing and has that mean ε, and the sunlight is AM1.5G. The sphere is far smaller than the wavelength, and a value for a range is a mean over photon energy.", "The lowest plasmon is taken as the first energy at which ε₁ rises through zero with an ε₂ under 2, or under 5 if that zero is sharp. The strongest peak of energy loss can lie far higher. Over 8 eV ε₁ often grazes zero, so the plasmon can be many eV wide, and another zero could have counted. Its energy hasn't been tested against measurement."], "structure": {"cell": {"a": 8.611, "c": 7.642}, "sites": [["Zr", "18f", 0.0808, 0.5016, 0.3214], ["Sb", "3a", 0, 0, 0], ["N", "3b", 0, 0, 0.5]], "relaxed_in": "r²SCAN", "starting_structure": "a calculated one from the Alexandria database"}, "values": {"unscreened_plasma_energy_of_free_electrons_eV": 2.07, "least_unscreened_plasma_energy_over_polarisations_eV": 1.88, "polarisation_of_plasmon_and_onset": "along c", "lowest_plasmon_eV": 15.75, "interband_onset_eV": null, "reflectance_percent": {"450 nm": 53, "550 nm": 52, "633 nm": 52, "650 nm": 53}, "permittivity_at_633_nm": {"ε1": 3.1, "ε2": 20}, "interband_ε2": {"0.5 eV": 74, "0.75 eV": 46, "1 eV": 32, "1.25 eV": 25, "1.5 eV": 28, "2 eV": 20, "3 eV": 15, "5 eV": 8.2}, "colour_CIELAB": {"L*": 77, "a*": -1, "b*": -1, "C*": 1}, "sunlight_absorbed_by_an_opaque_piece_percent": 44, "daylight_through_a_10_nm_film_percent": 21, "width_of_hyperbolic_range_eV": 0.0, "absorption_of_a_small_sphere_in_water_um2_per_um3": {"400 to 700 nm": 13, "700 to 1350 nm": 4.7}, "mean_interband_ε2_from_800_to_2500_nm": 37}, "ground_state": {"method": "r²SCAN", "program": "dft", "energy_above_hull_meV_per_atom": 92, "magnetic_order": "none"}, "notes_on_the_results": {"notes": ["The free electrons' plasma energy is 2.07 eV (1.9 across c and 2.4 along c). The plasmon is given for light polarised along c, where the crystal conducts best. That polarisation's ε₁ first rises through zero at 0.29 eV, but with an ε₂ of 112 that is too damped to count as a plasmon. The lowest zero that is sharp, or has little loss, is the plasmon at 15.75 eV.", "For light polarised along c, the ε₂ of the transitions between bands is already over 1 at 0.3 eV, the lowest energy that is looked at, so no onset is given. A clear window, in which it stays under 1 just above the plasmon, is looked for only where the plasmon lies under 5 eV.", "The absorption of a small sphere of it in water has no strong, clear peak between 0.5 and 5 eV, but rises to 55 μm² per μm³ by 5 eV. The sphere's plasmon needs ε₁ near −3.5 and a small ε₂.", "From 4.90 eV to 5.91 eV, ε₁ is negative for one polarisation and positive for another, and that is the widest of several such stretches. But to count as hyperbolic it has to be larger in size than ε₂ in both, and no such range is 0.05 eV wide. Within that stretch it comes nearest at 5.16 eV, where ε is 0.87 + 7.7i across c and −4.2 + 9.0i along c."]}, "run_times": {"this_property": ["r²SCAN single point with independent-particle optics (8 atoms, 350 k-points, 126 bands, k·p interpolation between the k-points): 80 s on 4 vCPUs (AMD EPYC)."]}}